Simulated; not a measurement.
{"formula": "Rb3Ce3HfS8", "space_group": "R-3m", "property": "electric field gradients and quadrupole couplings", "method": {"name": "r²SCAN+rVV10", "program": "dft", "known_error": "In our tests on 74 crystals, none a known magnet or with a U, 83 quadrupole couplings lay typically 10% from the measured ones, but small ones can be far off, and in four salts with nearly degenerate d orbitals Fe's Mössbauer splittings were mostly 1.6 to 3 times too large."}, "notes": ["The gradients are for atoms at rest. Vzz is the tensor's principal value of largest size. A coupling is the size of eQVzz/h, for the isotope's tabulated quadrupole moment Q (Stone, IAEA, INDC(NDS)-0833, 2021). A site's number counts its element's sites in the structure's order.", "Spin–orbit coupling is left out, which can move the gradients at and beside Ce and Hf. In our tests it moved some heavy elements' by next to nothing, and Bi's in Bi₂Se₃ by over half.", "The gradients are those of the magnetic state, whose order, uneven filling of the orbitals or slight distortion can give a site a gradient or an asymmetry that the structure's symmetry forbids. Where it makes a site's atoms differ, the largest is given. An NQR line leaves out the hyperfine field of that order, which would split it.", "The remaining notes are on the crystal's structure and ground state.", "r²SCAN leaves the 4f electron of trivalent Ce at the Fermi level, which can make an insulator a metal. A partly filled 4f shell has several states in r²SCAN, and a calculation can end in one that is up to 0.1 eV per atom above the lowest.", "Beside the open 4f shell of trivalent Ce, Eu or Yb, the gap in r²SCAN+rVV10 usually opens at the 4f levels, and was 4 to 8 times too narrow in our tests on five oxides.", "r²SCAN+rVV10 can choose the wrong magnetic order, or give one to a crystal that really has none."], "caution": "The crystal's structure or ground state is in some doubt; see the notes after the results.", "values": {"sites": {"Rb": {"Vzz_1e21_V_per_m2": -6.02, "asymmetry": 0.13, "Vzz_axis": "along c", "isotope": "87Rb", "quadrupole_coupling_size_MHz": 19.4, "highest_NQR_line_MHz": 9.75}, "Ce": {"Vzz_1e21_V_per_m2": null}, "Hf": {"Vzz_1e21_V_per_m2": 2.77, "asymmetry": 0.0, "isotope": "177Hf", "quadrupole_coupling_size_MHz": 226, "highest_NQR_line_MHz": 48.4}, "S1": {"Vzz_1e21_V_per_m2": 1.3, "asymmetry": 0.01, "isotope": "33S", "quadrupole_coupling_size_MHz": 2.19, "highest_NQR_line_MHz": 1.09}, "S2": {"Vzz_1e21_V_per_m2": 2.23, "asymmetry": 0.41, "isotope": "33S", "quadrupole_coupling_size_MHz": 3.75, "highest_NQR_line_MHz": 1.92}}}, "structure": {"cell": {"a": 8.218, "c": 23.163}, "sites": [["Rb", "9d", 0.5, 0, 0.5], ["Ce", "9e", 0.5, 0, 0], ["Hf", "3a", 0, 0, 0], ["S", "6c", 0, 0, 0.2667], ["S", "18h", 0.1515, 0.8485, 0.0619]], "relaxed_in": "r²SCAN+rVV10", "starting_structure": "a calculated one from the Alexandria database"}, "ground_state": {"method": "r²SCAN+rVV10", "program": "dft", "energy_above_hull_meV_per_atom": 23, "magnetic_order": "ferrimagnetic", "kind_of_order_is_decided_in_this_method": false}, "notes_on_the_results": {"notes": ["In 10²¹ V/m², Vzz comes out as +7.79 (asymmetry 0.00) at Ce. That isn't given as a value, since the f shell may be partly filled, and this calculation can't be relied on for which of its orbitals are filled.", "Among the atoms of Rb, Vzz lies along 3 different directions.", "The remaining notes are on the crystal's structure and ground state.", "The magnetic order is undecided, since the states that were compared may fill their orbitals differently."]}, "run_times": {"this_property": ["r²SCAN+rVV10 single point with electric field gradients (15 atoms, 108 k-points, spin-polarised): 1.8 min on 16 vCPUs (AMD EPYC)."]}}